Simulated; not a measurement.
{"formula": "CaLa5Zn4", "space_group": "P4/mmm", "property": "Bader charges", "method": {"name": "r²SCAN, with Bader's analysis of the density", "program": "our DFT code", "known_error": "In our tests on over 100 crystals, our DFT code's and VASP's mean charges of an element differed by 0.01 e in the median, and by about 0.3 e at most, in perchlorates, where our DFT code's match a calculation with all the electrons."}, "notes": ["Sites are numbered by element in the order of the structure's list, and are given only where an element's atoms differ by 0.05 e or more.", "A Bader charge is not an oxidation state: in a salt it's usually smaller, and in an alloy it also counts how the atoms share the space.", "Our own script averages the atoms' charges, and gives any maximum of the density on a bond between two like atoms of a non-metal or metalloid to those atoms.", "Electrons between the atoms, as in an electride, count as an atom's unless the density has a maximum there."], "caution": "Some of these results are doubtful; see the notes after them.", "values": {"mean_charges_e": {"Ca": null, "La": 0.83, "Zn": -1.22}, "charges_of_unlike_sites_e": {"La1": 1.13, "La2": 0.39, "La3": 1.12, "Zn1": -1.31, "Zn2": -1.13}, "mean_basin_volumes_Å3": {"Ca": 25.0, "La": 30.8, "Zn": 28.3}, "electrons_outside_the_atoms_per_formula_unit": null}, "structure": {"cell": {"a": 3.793, "c": 20.417}, "sites": [["Ca", "1a", 0, 0, 0], ["La", "1d", 0.5, 0.5, 0.5], ["La", "2h", 0.5, 0.5, 0.143], ["La", "2h", 0.5, 0.5, 0.3183], ["Zn", "2g", 0, 0, 0.2269], ["Zn", "2g", 0, 0, 0.409]], "relaxed_in": "r²SCAN", "starting_structure": "a calculated one from the Alexandria database"}, "ground_state": {"method": "r²SCAN", "program": "our DFT code", "energy_above_hull_meV_per_atom": 18, "magnetic_order": "ferrimagnetic"}, "notes_on_the_results": {"notes": ["The density has maxima away from the nuclei, whose 0.11 electrons per formula unit belong to no atom.", "Some are so faint that a small change of the density could remove them. Ca has +0.83 e with them and about +0.72 without, so its charge is not settled.", "The remaining notes are on the crystal's structure and ground state.", "DFT often gives a metal weak moments that the real one lacks, so this one's may not be real."]}, "run_times": {"this_property": ["Our DFT code, r²SCAN single point with Bader charges, 2 runs (10 atoms, 324 k-points, spin-polarised): 76 s to 2.7 min each on 16 vCPUs (AMD EPYC)."]}}